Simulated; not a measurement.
{"formula": "Rb2TlMg2Br7", "space_group": "I4/mmm", "property": "band gap", "method": {"name": "HSE06, without phonons or spin–orbit coupling, but for the values that name the coupling", "program": "dft"}, "notes": ["The change that spin–orbit coupling makes to the gap is from HSE06 made self-consistent with it.", "In our tests on five halides of Tl or Pb, HSE06's gap with the coupling was 0.4 to 1.0 eV narrower than the measured one.", "Coordinates of k are in the reciprocal axes of the conventional cell."], "values": {"band_gap_eV": 4.56, "gap_type": "indirect", "valence_top_at": "zone-boundary point k = (0.5, 0, 0.5)", "conduction_bottom_at": "Γ", "least_direct_gap_eV": 5.03, "least_direct_gap_at": "Γ", "band_gap_with_spin_orbit_eV": 4.47, "least_direct_gap_with_spin_orbit_eV": 4.71}, "structure": {"cell": {"a": 5.26, "c": 27.212}, "sites": [["Rb", "4e", 0, 0, 0.1806], ["Tl", "2a", 0, 0, 0], ["Mg", "4e", 0, 0, 0.4012], ["Br", "2b", 0, 0, 0.5], ["Br", "4e", 0, 0, 0.305], ["Br", "8g", 0, 0.5, 0.0935]], "relaxed_in": "r²SCAN+rVV10", "starting_structure": "a calculated one from the Alexandria database"}, "ground_state": {"method": "r²SCAN+rVV10", "program": "dft", "energy_above_hull_meV_per_atom": 27, "band_gap_eV": 4.13, "band_gap_with_spin_orbit_eV": 3.96, "magnetic_order": "none"}, "notes_on_the_results": {"on_the_method": {"known_error": "In our tests on ten ionic halides to which it gave 4 to 6 eV, HSE06 was 1.1 to 2.6 eV narrower than the measured band gap."}}, "run_times": {"this_property": ["HSE06 single point with band energies, 2 runs (12 atoms, 25 k-points): 15 s (bands at 2 k-points) and 17 s (bands at 5 k-points) on 16 vCPUs (Intel Xeon).", "HSE06+SOC single point with band energies (12 atoms, 25 k-points, bands at 2 k-points): 59 s on 32 vCPUs (Intel Xeon).", "Together these used 40 vCPU-minutes."]}}